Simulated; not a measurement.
{"formula": "Ta2VCo9", "space_group": "P4/mmm", "property": "relaxed structure and formation energy", "method": {"name": "r²SCAN", "program": "dft", "known_error": "On magnetic metals in our tests, it missed measured formation enthalpies by 0.08 eV per atom and volumes by 2% on average. Its competing phases and elements may have used any of our builds. Put on one zero, their energies agreed within 0.13 meV per atom in nine of ten, but about one magnetic run in fifty ended in another state."}, "notes": ["A learned potential took the relaxation's first steps, and DFT finished it. No distortion of lower symmetry was looked for, except any that an order of spins or orbitals brings, so the crystal may be unstable against one.", "The values with spin–orbit coupling rest on a further run, with no atom moved and the spins started along c. All the others leave it out.", "The hull is built from a list of measured and predicted phases of these elements, in the same method. Most of those were relaxed by a learned potential and then loosely by DFT, which in a few left the potential's cell as it was.", "In our tests the cohesive energies of 22 transition metals missed by 0.4 eV per atom on average, and a compound carries its elements' errors in proportion.", "The states at the Fermi level are averaged over about 0.1 eV.", "A label such as Co1 counts that element's sites, in the structure's order.", "The formation energy is relative to bcc Ta, bcc V and ferromagnetic fcc Co (lower in r²SCAN than its usual form).", "Our list of phases has no other structure of this formula, so none was compared.", "r²SCAN puts the magnetic metals Cr, Fe and Co too low in energy beside many of their compounds, so one that has been made can seem unstable, most of all where that element is among its competing phases. In our tests, the formation energies of CoSb, Co₂P, Zr₂Co, HfCo₂, FeGe, FeSi and Cr₃Si lay about 0.1 to 0.2 eV per atom above measured ones, but those of Pt's alloys with Cr or Fe (CrPt₃, FePt, FePt₃ and Fe₃Pt) lay about as far below.", "r²SCAN can give a metal moments that are too large, or that the real one lacks, and can choose the wrong order."], "values": {"formation_energy_eV_per_atom": -0.066, "energy_above_hull_meV_per_atom": 33, "cohesive_energy_eV_per_atom": 5.33, "band_gap_eV": 0.0, "states_at_fermi_level_per_eV_per_atom": 0.56, "unenhanced_sommerfeld_coefficient_mJ_per_K2_per_mol_of_atoms": 1.31, "density_g_per_cm3": 11.32, "volume_Å3_per_atom": 11.53, "magnetic_order": "ferrimagnetic", "kind_of_order_is_decided_in_this_method": true, "net_moment_μB_per_formula_unit": 5.5, "formation_energy_with_spin_orbit_eV_per_atom": -0.07, "band_gap_with_spin_orbit_eV": 0.0, "states_at_fermi_level_with_spin_orbit_per_eV_per_atom": 0.56, "dimensions_of_bonding": 3, "is_polar": false, "nearest_neighbours_Å": {"Co–Co": 2.46, "V–Co": 2.46, "Ta–Co": 2.54}, "neighbours": {"Ta": "12 Co (8 at 2.54 and 4 at 2.60 Å) [cuboctahedron]", "V": "12 Co (8 at 2.46 and 4 at 2.54 Å) [cuboctahedron]", "Co1": "8 Co at 2.46 Å and 4 V at 2.54 Å [cuboctahedron]", "Co2": "8 Co (4 at 2.54 and 4 at 2.57 Å) and 4 Ta at 2.54 Å [cuboctahedron]", "Co3": "4 Ta at 2.54 Å and 8 Co at 2.57 Å [cuboctahedron]", "Co4": "2 V at 2.46 Å, 8 Co (2 at 2.46, 4 at 2.54 and 2 at 2.57 Å) and 2 Ta at 2.60 Å [cuboctahedron]"}, "shortest_distances_of_other_pairs_Å": {"Ta–V": 3.55, "Ta–Ta": 3.6, "V–V": 3.6}, "lowest_mixture_of_other_formulas": [{"formula": "Co", "share_of_atoms": 0.5}, {"formula": "TaVCo2", "space_group": "Fm-3m", "share_of_atoms": 0.333, "formation_energy_eV_per_atom": -0.193, "structure_is_from": "our own calculations"}, {"formula": "TaCo", "space_group": "Pm-3m", "share_of_atoms": 0.167, "formation_energy_eV_per_atom": -0.207, "structure_is_from": "the Materials Project"}], "energy_above_that_mixture_meV_per_atom": 33}, "structure": {"cell": {"a": 3.595, "c": 10.704}, "sites": [["Ta", "2g", 0, 0, 0.3318], ["V", "1a", 0, 0, 0], ["Co", "1c", 0.5, 0.5, 0], ["Co", "2e", 0, 0.5, 0.5], ["Co", "2h", 0.5, 0.5, 0.3286], ["Co", "4i", 0, 0.5, 0.1569]], "relaxed_in": "r²SCAN", "before_relaxation": {"source": "a calculated one from the Alexandria database", "space_group": "P4/mmm", "cell": {"a": 3.601, "c": 10.774}, "sites": [["Ta", "2g", 0, 0, 0.3299], ["V", "1a", 0, 0, 0], ["Co", "1c", 0.5, 0.5, 0], ["Co", "2e", 0, 0.5, 0.5], ["Co", "2h", 0.5, 0.5, 0.3297], ["Co", "4i", 0, 0.5, 0.1573]]}}, "notes_on_the_results": {"notes": ["The relaxed crystal is itself among the listed phases, one from Alexandria."]}, "run_times": {"relaxation_and_ground_state": ["The learned potential PET-OMat, first guess at the structure, which DFT may not use (12 atoms): 7 s on 4 vCPUs (AMD EPYC).", "r²SCAN single point, 2 runs (12 atoms, spin-polarised): 50 s (100 k-points) and 50 s (256 k-points, light settings) on 4 vCPUs (AMD EPYC).", "r²SCAN single point (24 atoms, 128 k-points, spin-polarised, light settings): 6.8 min on 16 vCPUs (AMD EPYC).", "r²SCAN relaxation, 3 runs (12 atoms, 288 k-points, spin-polarised): from 21 s (6 steps) to 1.8 min (5 steps) on 16 vCPUs (AMD EPYC), summing to 2.5 min.", "r²SCAN single point, 78 runs (12 atoms, 256 k-points, light settings): from 16 s to 3.3 min (spin-polarised) on 4 vCPUs (AMD EPYC), summing to 81 min.", "r²SCAN single point, 4 runs (spin-polarised): from 14 s (12 atoms, 600 k-points) to 61 s (24 atoms, 128 k-points, light settings) on 16 vCPUs (AMD EPYC), summing to 2.2 min.", "r²SCAN single point with band energies (12 atoms, 600 k-points, bands at 170 k-points, spin-polarised): 20 s on 16 vCPUs (AMD EPYC).", "r²SCAN single point with density of states (12 atoms, 128 k-points, 1,024-point k-mesh for the density of states, spin-polarised): 13 s on 16 vCPUs (AMD EPYC).", "r²SCAN+SOC single point with density of states (12 atoms, 128 k-points, 1,024-point k-mesh for the density of states): 36 s on 16 vCPUs (AMD EPYC).", "Together these used 8.9 vCPU-hours."]}}